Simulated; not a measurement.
{"formula": "ZnMn4O8", "space_group": "R-3m", "property": "relaxed structure and formation energy", "method": {"name": "r²SCAN", "program": "dft", "known_error": "On oxides and halides in our tests, it missed measured formation enthalpies by 0.07 eV per atom and volumes by 1% on average. Its competing phases and elements may have used any of our builds. Put on one zero, their energies agreed within 0.13 meV per atom in nine of ten, but about one magnetic run in fifty ended in another state."}, "notes": ["A learned potential took the relaxation's first steps, and DFT finished it. No distortion of lower symmetry was looked for, except any that an order of spins or orbitals brings, so the crystal may be unstable against one.", "The hull is built from a list of measured and predicted phases of these elements, in the same method. Most of those were relaxed by a learned potential and then loosely by DFT, which in a few left the potential's cell as it was.", "In our tests the cohesive energies of 22 transition metals missed by 0.4 eV per atom on average, and a compound carries its elements' errors in proportion.", "The states at the Fermi level are averaged over about 0.1 eV.", "A label such as Mn1 counts that element's sites, in the structure's order.", "The formation energy is relative to hcp Zn, antiferromagnetic δ-Mn (lower in r²SCAN than its usual form) and O₂ molecules.", "The relaxed crystal is itself among the listed phases, one from the Materials Project.", "Without a U, r²SCAN can turn an insulating oxide or halide with moments into a metal.", "r²SCAN can give a metal moments that are too large, or that the real one lacks, and can choose the wrong order."], "caution": "Some of these results are doubtful; see the notes after them.", "structure": {"cell": {"a": 5.795, "c": 14.842}, "sites": [["Zn", "3a", 0, 0, 0], ["Mn", "3b", 0, 0, 0.5], ["Mn", "9d", 0.5, 0, 0.5], ["O", "6c", 0, 0, 0.2315], ["O", "18h", 0.153, 0.847, 0.0979]], "relaxed_in": "r²SCAN", "before_relaxation": {"source": "a calculated one from the Alexandria database", "space_group": "R-3m", "cell": {"a": 6.004, "c": 15.007}, "sites": [["Zn", "3a", 0, 0, 0], ["Mn", "3b", 0, 0, 0.5], ["Mn", "9d", 0.5, 0, 0.5], ["O", "6c", 0, 0, 0.2319], ["O", "18h", 0.1513, 0.8487, 0.0982]]}}, "values": {"formation_energy_eV_per_atom": -1.899, "energy_above_hull_meV_per_atom": 101, "cohesive_energy_eV_per_atom": 4.75, "band_gap_eV": 0.0, "states_at_fermi_level_per_eV_per_atom": 0.17, "unenhanced_sommerfeld_coefficient_mJ_per_K2_per_mol_of_atoms": 0.39, "density_g_per_cm3": 4.77, "volume_Å3_per_atom": 11.07, "magnetic_order": "ferrimagnetic", "kind_of_order_is_decided_in_this_method": false, "net_moment_μB_per_formula_unit": 4.0, "dimensions_of_bonding": 3, "is_polar": false, "nearest_neighbours_Å": {"Mn–O": 1.91, "Zn–O": 2.11}, "neighbours": {"Zn": "6 O at 2.11 Å [ZnO₆ octahedron, angles 78 to 102°]", "Mn1": "6 O at 2.08 Å [MnO₆ octahedron, angles 82 to 98°]", "Mn2": "6 O (4 at 1.91 and 2 at 1.93 Å) [MnO₆ octahedron, angles 82 to 98°]", "O1": "3 Mn at 1.93 Å", "O2": "3 Mn (2 at 1.91 and 1 at 2.08 Å) and 1 Zn at 2.11 Å"}, "shortest_distances_of_other_pairs_Å": {"Mn–Mn": 2.9, "Zn–Mn": 2.99}, "lowest_mixture_of_other_formulas": [{"formula": "ZnMn2O4", "space_group": "I4_1/amd", "share_of_atoms": 0.538, "formation_energy_eV_per_atom": -1.992, "structure_is_from": "the Materials Project"}, {"formula": "MnO2", "space_group": "P4_2/mnm", "share_of_atoms": 0.462, "formation_energy_eV_per_atom": -2.008, "structure_is_from": "the Materials Project"}], "energy_above_that_mixture_meV_per_atom": 101}, "notes_on_the_results": {"notes": ["In r²SCAN+U the crystal comes out antiferromagnetic instead.", "Through its 6 O, Zn shares edges with 6 Mn, and corners with 6 Mn. Through its 6 O, Mn1 shares edges with 6 Mn, and corners with 6 Zn. Through its 6 O, Mn2 shares edges with 2 Zn and 6 Mn.", "Learned potentials relaxed some other structures of this formula and put them higher, and DFT didn't calculate them, so one may still be lower. The nearest are in space groups P1 and Cm, and are estimated to lie about 20 and 25 meV per atom higher.", "The magnetic order is undecided, since the lowest states are too close to rank with confidence.", "It has no gap, as the valence and conduction bands overlap, by at least 0.28 eV."]}, "run_times": {"relaxation_and_ground_state": ["The learned potential PET-OMat, first guess at the structure, which DFT may not use (13 atoms): 9 s on 4 vCPUs (AMD EPYC).", "r²SCAN single point, 5 runs (13 atoms, spin-polarised): from 12 s to 20 s (both of those: 196 k-points, light settings) on 4 vCPUs (Intel Xeon), summing to 74 s.", "r²SCAN single point, 13 runs (spin-polarised): from 6 s (26 atoms, 108 k-points, light settings) to 18 s (13 atoms, 784 k-points) on 16 vCPUs, summing to 2.4 min.", "r²SCAN relaxation, 3 runs (spin-polarised): from 11 s (13 atoms, 320 k-points, 6 steps) to 28 s (26 atoms, 196 k-points, 6 steps) on 16 vCPUs (Intel Xeon), summing to 57 s.", "r²SCAN single point with band energies, 4 runs (13 atoms, 784 k-points, spin-polarised): from 12 s (bands at 8 k-points) to 33 s (bands at 580 k-points) on 16 vCPUs (Intel Xeon), summing to 99 s.", "Together these used 85 vCPU-minutes."]}}